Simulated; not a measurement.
{"step": "MoO(OH)Br2* → MoOBr2* + OH*", "face": "Mo₃Si(110)", "about": "Part of a network of reactions for the thermal atomic layer deposition of Mo3Si on itself. The slab was cut from the crystal at rev-vdW-DF2's lattice (a = 4.891 Å), and is 6.7 Å thick, with its lowest 44% of atoms held and Si outermost. In rev-vdW-DF2 it had the lowest surface energy of 15 endings of 5 low-index faces that aren't polar, each in its smallest cell, at chemical potentials midway between those of the film's equilibria with its two neighbouring solids. In rev-vdW-DF2's tests of this slab with Cl, CO and an adatom, a finer k-mesh than the energies' moved an energy of adsorption by up to 0.008 eV (0.5%), a wider cell (where the site was the same) by 0.005 eV (0.3%), and more held layers by 0.05 eV (3.1%), where the percentages are of those energies' mean size.", "method": "Plane-wave PAW DFT in our DFT code. rev-vdW-DF2 made the structures and vibrations, from starts that learned potentials proposed, and r²SCAN+rVV10, optB88-vdW and RPBE are single points on those structures. optB88-vdW is close kin to rev-vdW-DF2, so their agreement shows little, and RPBE has no dispersion, so it binds large fragments too weakly. A star marks what is adsorbed. Each fragment is alone in its cell on a clean face, where a film that grows is crowded and rough. Energies are electronic, with no zero-point energy unless they say so. The slab is Mo48Si24, with its lowest 32 atoms held, in a cell of 1.35 nm² by 22.5 Å, with a dipole correction. Its k-mesh is 2×2 shifted for structures and 3×3 shifted for energies, which are extrapolated from a Gaussian smearing of 0.2 eV. Each energy had a search for lower electronic states. rev-vdW-DF2's also tested for a magnet, and the other methods have spin only where it found one. Wavenumbers are with the slab held still, so by the reduced mass the stretch of a bond to one of its atoms is too low, by up to about half where that atom is much the lighter. Reactants and products are each at their lowest found, and apart, from runs that aren't among those timed here. Atoms count as bonded within 1.22 times the sum of their covalent radii plus 0.1 Å, and hollows of different stacking aren't told apart.", "search": "The learned potential PET-MAD began 18 scans and 40 guesses with the bonds half made, and refined the lowest, which it also tried at 24 other places. Another learned potential climbed from 32 copies of the lowest tops. DFT tried 2 of the lowest paths, and a lower one may exist. Moves between sites and conformers are taken to be faster than the step. One calculator jumped between all these structures, which is the likely cause of any warning on its trajectory's energy.", "known_errors": ["Against 15 barriers of small molecules on Ru, Rh, Ir and NiAl, derived from measurements (three are those of functionals that match molecular beams, one of them RPBE), the mean absolute error was 0.41 eV (46% of the mean size) in rev-vdW-DF2, 0.50 (55%) in r²SCAN+rVV10, 0.35 (39%) in optB88-vdW and 0.16 (18%) in RPBE. On average rev-vdW-DF2 put the 7 from the gas 0.56 eV (77%) too low, the 5 splittings on the surface 0.29 eV (31%) too low and the 3 recombinations 0.28 eV (22%) too high. In rev-vdW-DF2, 29 differences between them of over 0.2 eV (0.87 on average) were 58% off, and 86% had the right sign. So rev-vdW-DF2 missed our pass mark (0.2 eV and 25%, with differences under 50% off and 85% right in sign). RPBE met it. Trends between faces are barely tested. No measured case had a halogen, a precursor or a large ligand, or was on Mo or a silicide.", "In all 26 whole reactions that were checked against tabulated enthalpies (of metal halides, carbonyls and RuO₄), all four methods put the way from the gaseous precursor to the film too far uphill, by a mean 1.6 to 1.9 eV a molecule (47% to 57% of the mean size). Their spread doesn't show this error, and how it's shared among the steps is unknown.", "A random 162 steps were searched again on PET-MAD alone, about three times as hard and from another seed. In rev-vdW-DF2 its top was over 0.1 eV lower (about 14% of a typical barrier) in 24, and that much higher in 11. Only 10 of the lower ones were converged saddles that lead to the products, and those were at most 0.5 eV lower.", "As a test of the program alone, VASP made r²SCAN+rVV10 single points on the same structures for 1099 steps of smaller fragments without spin. Its barriers differed from our DFT code's by a mean 0.004 eV (0.6% of their mean size), and by at most 0.03."], "outcome": "The top is a saddle that was converged on DFT's forces, with a negative curvature along its mode. DFT relaxations from its two sides gave the structures before and after it. Those could stop at 0.05 eV/Å, so either may be a shelf and no true minimum.", "top_above_the_reactants_eV": {"rev-vdW-DF2": 0.34, "r²SCAN+rVV10": 0.39, "optB88-vdW": 0.33, "RPBE": 0.25, "range": "0.14 eV, 43% of their mean size (0.06 eV without RPBE)"}, "reaction_energy_eV": {"rev-vdW-DF2": -0.03, "r²SCAN+rVV10": 0.03, "optB88-vdW": -0.03, "RPBE": -0.2, "range": "0.23 eV, of values near zero (0.06 eV without RPBE)", "signs": "too near zero to tell"}, "rates": {"about": "By transition-state theory, at kT/h over the highest in free energy of the top and the two sides, with no tunnelling, diffusion or count of equivalent paths. Where two fragments meet, a constant is per site, and is to be multiplied by both coverages. The adsorbate's atoms vibrate harmonically on a rigid slab, with imaginary modes and those under 50 cm⁻¹ raised to that, which understates the entropy of what is loosely bound.", "°C": [200, 300, 400], "forward": {"rev-vdW-DF2_zero_point_change_to_the_top_eV": -0.03, "rev-vdW-DF2_prefactor_over_the_top_at_300_°C_per_s": "1.0e+13", "log10_rate_constant_per_s": {"rev-vdW-DF2": [9.7, 10.3, 10.7], "r²SCAN+rVV10": [9.1, 9.8, 10.4], "optB88-vdW": [9.8, 10.4, 10.8], "RPBE": [10.6, 11.1, 11.4], "range": [1.5, 1.3, 1.0], "range_without_RPBE": [0.7, 0.6, 0.4]}}, "backward": {"rev-vdW-DF2_zero_point_change_to_the_top_eV": 0.0, "rev-vdW-DF2_prefactor_over_the_top_at_300_°C_per_s": "8.7e+11", "log10_rate_constant_per_s": {"rev-vdW-DF2": [8.0, 8.7, 9.1], "r²SCAN+rVV10": [8.1, 8.8, 9.2], "optB88-vdW": [8.0, 8.7, 9.2], "RPBE": [7.0, 7.9, 8.5], "range": [1.1, 0.9, 0.7], "range_without_RPBE": [0.1, 0.1, 0.1]}}}, "in_rev-vdW-DF2": {"apart": {"MoO(OH)Br2*": "Mo to 3 Mo and 2 Si; Br to 1 Mo (×2); O to 1 Si; O to 1 Mo and 1 Si", "MoOBr2*": "Mo to 3 Mo and 2 Si; Br to 1 Mo and 1 Si; Br to 1 Mo; O to 1 Mo and 1 Si", "OH*": "O to 1 Si"}, "along_the_path": {"before": {"eV_against_the_top_on_the_structures_mesh": -0.33, "parting_Mo1–O4_Å": 2.18, "bonded": "Mo to 3 Mo and 2 Si; Br to 1 Mo (×2); O to 1 Si; O to 1 Mo and 1 Si"}, "top": {"eV_against_the_top_on_the_structures_mesh": 0.0, "parting_Mo1–O4_Å": 2.96, "bonded": "Mo to 3 Mo and 2 Si; Br to 1 Mo; Br to 1 Mo and 1 Si; O to 1 Si; O to 1 Mo and 1 Si"}, "after": {"eV_against_the_top_on_the_structures_mesh": -0.39, "parting_Mo1–O4_Å": 3.79, "bonded": "Mo to 3 Mo and 2 Si; Br to 1 Mo; Br to 1 Mo and 1 Si; O to 1 Mo and 1 Si (×2)"}}, "at_the_top": {"bonds_to_the_slab_Å": {"Mo1–Si(s)": [2.38, 2.85], "Mo1–Mo(s)": [2.72, 2.75, 2.89], "Br2–Mo(s)": [2.83], "Br3–Si(s)": [2.87], "Br3–Mo(s)": [2.92], "O4–Si(s)": [1.7], "O6–Si(s)": [1.73], "O6–Mo(s)": [2.19]}, "own_bonds_Å": {"Mo1–Br2": 2.71, "Mo1–Br3": 2.77, "O4–H5": 0.98, "Mo1–O6": 2.03}, "bader_charge_e": -2.37, "bader_charges_e": {"Mo1": 0.74, "Br2": -0.5, "Br3": -0.48, "O4": -1.37, "H5": 0.57, "O6": -1.33}, "work_function_eV": {"clean": 4.7, "with_it": 5.07}, "d_band_centre_of_the_bonded_atoms_when_clean_eV": -0.33, "largest_move_of_a_slab_atom_Å": 0.2, "wavenumbers_cm-1": "121i 56 67 80 89 104 118 158 173 178 210 324 416 454 535 585 835 3530", "structure_Å": "Mo1 0.00 0.00 0.95; Br2 0.49 -2.40 2.12; Br3 -2.53 -0.04 2.09; O4 2.81 -0.22 1.88; H5 2.61 -1.13 2.20; O6 -0.17 2.01 1.14; Mo(s) 0.76 -0.79 -1.54; Mo(s) -1.29 0.62 -1.56; Mo(s) 1.18 1.95 -0.58; Si(s) 2.74 -0.01 0.19; Si(s) -1.43 -1.61 -0.05; Mo(s) 0.34 -3.49 -0.49; Mo(s) -3.73 -0.61 -0.51; Si(s) -1.27 2.82 0.08"}}, "run_times": ["a search for a fragment's poses with the learned potential PET-MAD (78 atoms): 806 s on 16 vCPUs (AMD EPYC).", "a search for a step's saddles with the learned potential PET-MAD (78 atoms): 1,506 s on 16 vCPUs (AMD EPYC).", "rev-vdW-DF2 search for a saddle and its ends in our DFT code, with the learned potential PET-MAD choosing the steps (78 atoms): 1,399 s on 16 vCPUs (AMD EPYC).", "rev-vdW-DF2 relaxation of a slab in our DFT code (72 atoms): 31 s on 16 vCPUs (AMD EPYC).", "rev-vdW-DF2 single point on a slab in our DFT code, with a search for lower electronic states, 3 runs (72 to 78 atoms): 19 to 494 s each on 16 vCPUs (AMD EPYC).", "r²SCAN+rVV10 single point on a slab in our DFT code, with a search for lower electronic states, 2 runs (72 to 78 atoms): 95 to 193 s each on 16 vCPUs (AMD EPYC).", "optB88-vdW single point on a slab in our DFT code, with a search for lower electronic states, 2 runs (72 to 78 atoms): 30 to 79 s each on 16 vCPUs (AMD EPYC).", "RPBE single point on a slab in our DFT code, with a search for lower electronic states, 2 runs (72 to 78 atoms): 39 to 58 s each on 16 vCPUs (AMD EPYC).", "searches for saddles and their ends with a learned potential, and not DFT (78 atoms): 23 s on one shared H100.", "rev-vdW-DF2 force constants of an adsorbate by finite differences in our DFT code (78 atoms): 614 s on 16 vCPUs (Intel Xeon)."]}